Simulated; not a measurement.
{"formula": "KAsSe2", "space_group": "Cc", "property": "relaxed structure and ground state", "method": {"name": "B3LYP", "program": "dft", "in_general": "The crystal is relaxed with density functional theory in a plane-wave PAW code, using B3LYP, a hybrid functional that was fitted to molecules, with a fifth of exact exchange, with spin. DFT starts from a learned potential's guess (PET-MAD or PET-OMat) where that lies near the starting structure, and from the starting structure too where the guess goes far. A few collinear magnetic orders are tried wherever a moment survives, and the relaxation keeps the starting symmetry unless such an order lowers it. All this is at 0 K, for perfectly ordered crystals, without zero-point energy, spin–orbit coupling, a Hubbard U or long-range dispersion forces. Here r²SCAN relaxes each crystal first and searches its magnetic orders. B3LYP then relaxes it again on a coarser k-mesh, and its energy is corrected to the usual mesh by the change that r²SCAN shows between the two. In HSE06, where we tested it, that leaves an error of about 2 meV per atom in an insulator, and up to 20 in a metal. Where both functionals give a crystal no moments and a gap of over 0.15 eV, and r²SCAN shows that the coarser mesh displaces its structure, that is corrected in the same way.", "caveats": ["It is sometimes given in P1, a subgroup of this structure's Cc."]}, "values": {"volume_Å3_per_atom": 36.19, "density_g_per_cm3": 3.12, "formation_energy_eV_per_atom": -0.721, "band_gap_eV": 2.72, "least_direct_gap_eV": 2.79, "magnetic_order": "none"}, "structure": {"cell": {"a": 8.027, "b": 11.573, "c": 13.051, "beta": 107.21}, "sites": [["K", "4a", 0, -0.0038, 0], ["K", "4a", 0.0649, 0.2749, 0.7563], ["As", "4a", 0.0082, 0.421, 0.4465], ["As", "4a", 0.0804, 0.3629, 0.1814], ["Se", "4a", 0.3142, 0.4925, 0.2173], ["Se", "4a", 0.3289, 0.2119, -0.0027], ["Se", "4a", 0.3595, 0.0431, 0.7538], ["Se", "4a", 0.4077, 0.1104, 0.4917]], "relaxed_in": "B3LYP", "starting_structure": "a calculated one from the Materials Project", "before_relaxation": {"space_group": "Cc", "cell": {"a": 7.836, "b": 10.796, "c": 12.763, "beta": 107.81}, "sites": [["K", "4a", 0, 0.014, 0], ["K", "4a", 0.0596, 0.2744, 0.7615], ["As", "4a", 0.0119, 0.4261, 0.4442], ["As", "4a", 0.0746, 0.3511, 0.1783], ["Se", "4a", 0.3071, 0.4932, 0.2112], ["Se", "4a", 0.3431, 0.2189, 0.0012], ["Se", "4a", 0.3488, 0.0459, 0.7471], ["Se", "4a", 0.3921, 0.1241, 0.4842]]}}, "measured": ["Measured at an unlisted temperature: a = 7.750 Å, b = 10.576 Å, c = 12.627 Å and β = 107.87° (Sheldrick and Häusler, Zeitschrift für anorganische und allgemeine Chemie 561, 139, 1988; COD 1540955). The relaxed volume is 17.6% larger. In the measured cell, the relaxed fractional coordinates put every atom within 0.25 Å of its measured place. One K atom's 2 nearest As in the measured crystal lie at a mean of 3.87 Å, and in the relaxed one the same atoms lie at a mean of 4.36 Å. One K atom's nearest K in the measured crystal lies at 4.19 Å, and in the relaxed one those two lie 4.67 Å apart. Either the calculation or the measurement may be at fault, since published coordinates are often much less sure than the cell."], "notes_on_the_results": {"notes": ["Relaxed KAsSe₂: space group Cc, 16 atoms in the primitive cell, 36.19 Å³ per atom, 3.12 g/cm³", "Neighbours: K1 has 6 Se at 3.53 to 3.72 Å and 1 As at 3.92 Å [1 more As at 4.44 Å]. K2 has 7 Se at 3.31 to 3.88 Å and 1 As at 4.05 Å [4 more As at 4.28 to 4.41 Å]. As1 and As2 have 3 Se at 2.33 to 2.49 Å and 1 K at 3.92 to 4.05 Å. Se1 and Se2 have 1 As at 2.33 to 2.34 Å and 4 K at 3.31 to 3.64 Å. Se3 has 2 As at 2.48 and 2.49 Å (97° apart) and 3 K (1 at 3.51, 1 at 3.58 and 1 at 3.72 Å). Se4 has 2 As at 2.47 Å (103° apart) and 2 K at 3.53 and 3.88 Å.", "Formation energy: −0.721 eV per atom, from bcc K (space group Im-3m), grey As (space group R-3m) and trigonal Se (space group P3_121).", "Magnetism: no moments.", "r²SCAN had relaxed the crystal to 32.00 Å³ per atom.", "Band gap (B3LYP): 2.72 eV, indirect, from a point near k = (0, 0.27, 0) to the zone-boundary point k = (0, 1, 0). The least direct gap is 2.79 eV, at the zone-boundary point k = (0, 1, 0). On this structure r²SCAN's gap is 1.86 eV, and its least direct gap is 1.92 eV. Here k is in the reciprocal axes of the conventional cell."]}, "run_times": {"this_calculation": ["The learned potential PET-MAD, first guess at the structure, which DFT may not use (16 atoms): 12 s on 4 vCPUs (Intel Xeon).", "r²SCAN single point, 2 runs (16 atoms): 11 s (12 k-points) and 21 s (24 k-points, spin-polarised) on 4 vCPUs (AMD EPYC).", "r²SCAN single point, 2 runs (16 atoms, 75 k-points): 10 to 13 s each on 16 vCPUs (AMD EPYC).", "r²SCAN relaxation (16 atoms, 24 k-points, 7 steps): 27 s on 16 vCPUs (Intel Xeon).", "B3LYP relaxation, 2 runs (16 atoms, 12 k-points): 67 s (2 steps) and 3.3 min (10 steps) on 16 vCPUs (Intel Xeon).", "r²SCAN single point with band energies, 2 runs (16 atoms, 18 k-points): 10 s (bands at 25 k-points) and 1.7 min (bands at 55 k-points) on 16 vCPUs.", "B3LYP single point with band energies (16 atoms, 18 k-points, bands at 2 k-points): 51 s on 32 vCPUs (Intel Xeon).", "Together these used 2.4 vCPU-hours."]}}